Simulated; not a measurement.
{"formula": "Rb2LiScBr6", "space_group": "Fm-3m", "property": "band gap", "method": {"name": "HSE06, without phonons or spin–orbit coupling, but for the values that name the coupling", "program": "dft"}, "notes": ["The change that spin–orbit coupling makes to the gap is from HSE06 made self-consistent with it."], "structure": {"cell": {"a": 10.617}, "sites": [["Rb", "8c", 0.25, 0.25, 0.25], ["Li", "4a", 0, 0, 0], ["Sc", "4b", 0.5, 0.5, 0.5], ["Br", "24e", 0.2522, 0, 0]], "relaxed_in": "r²SCAN+rVV10", "starting_structure": "a calculated one from the Alexandria database"}, "values": {"band_gap_eV": 4.34, "gap_type": "direct", "valence_top_at": "Γ", "conduction_bottom_at": "Γ", "least_direct_gap_eV": 4.34, "band_gap_with_spin_orbit_eV": 4.24, "least_direct_gap_with_spin_orbit_eV": 4.24}, "ground_state": {"method": "r²SCAN+rVV10", "program": "dft", "energy_above_hull_meV_per_atom": 0, "band_gap_eV": 3.38, "magnetic_order": "none"}, "notes_on_the_results": {"on_the_method": {"known_error": "In our tests on ten ionic halides to which it gave 4 to 6 eV, HSE06 was 1.1 to 2.6 eV narrower than the measured band gap."}}, "run_times": {"this_property": ["HSE06 single point with band energies (10 atoms, 16 k-points, bands at 2 k-points): 16 s on 16 vCPUs (Intel Xeon).", "r²SCAN+SOC single point with band energies (10 atoms, 3×3×3 k-mesh, with a search for the band edges over many further k-points): 9 s on 16 vCPUs (Intel Xeon).", "HSE06+SOC single point (10 atoms, 16 k-points): 18 s on 16 vCPUs (AMD EPYC).", "r²SCAN single point, 2 runs (10 atoms): 3 s (3×3×3 k-mesh) and 5 s (5×5×5 k-mesh) on 4 vCPUs (Intel Xeon).", "r²SCAN single point with band energies, 2 runs (10 atoms, 3×3×3 k-mesh): 5 s (bands at 20 k-points) and 9 s (bands at 2 k-points) on 4 vCPUs.", "Together these used 13 vCPU-minutes."]}}